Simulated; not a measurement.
{"formula": "AgSc(CO3)2", "space_group": "C2/c", "property": "phonon spectrum", "method": {"name": "harmonic phonons by finite displacements in r²SCAN", "program": "The DFT code for the forces and phonopy 4.13 for the interpolation, with our own scripts for the force constants and sums", "known_error": "In our tests of r²SCAN on insulators without moments, the highest optical frequency at Γ, without any longitudinal shift, was typically 1.3% from the measured one (91 crystals) and the entropy at 298 K 1.2% (62), with nine in ten within about 6 and 4%, but one soft polar mode was 30% too low."}, "notes": ["The force constants are from frozen waves at 6 distinct wavevectors, on a superlattice that is at least 12 Å across.", "The LO–TO splitting is from Born charges and ε∞ found by perturbation theory with r²SCAN.", "The optical frequencies at Γ are without the shift of the longitudinal modes.", "The sums over the modes are given whether or not the crystal survives to each temperature, and leave out anharmonicity and thermal expansion.", "An instability between the calculated wavevectors could be missed, as could a weak one to a uniform strain.", "The Debye temperature is that of a Debye spectrum with the same mean frequency, and can lie far from the usual one, which rests on the sound waves.", "The dispersion's lines are in the reciprocal axes of the conventional cell, and run from Γ up to the wave that doubles the primitive cell. A point with * is interpolated, which is least sure for the lowest branches, and can make a real mode imaginary. At ζ = 0 the longitudinal modes have their shift for that direction.", "Wavevectors q are in the reciprocal axes of the conventional cell.", "The remaining notes are on the crystal's structure and ground state.", "r²SCAN puts Cu's and Ag's filled d levels too high, so such a compound's gap is typically 0.8 to 1.5 eV too narrow, and can close."], "caution": "The crystal's structure or ground state is in some doubt; see the notes after the results.", "structure": {"cell": {"a": 9.02, "b": 8.055, "c": 6.825, "beta": 117.05}, "sites": [["Ag", "4e", 0, 0.0725, 0.25], ["Sc", "4e", 0, 0.5793, 0.25], ["C", "8f", 0.2346, 0.357, 0.2672], ["O", "8f", 0.0846, 0.3755, 0.1069], ["O", "8f", 0.1589, 0.2325, 0.7514], ["O", "8f", 0.2388, 0.0584, 0.5602]], "relaxed_in": "r²SCAN", "starting_structure": "a calculated one from the Alexandria database"}, "values": {"has_imaginary_modes": false, "highest_frequency_cm-1": 1658, "optical_frequencies_at_gamma_cm-1": [47, 57, 65, 67, 78, 100, 123, 130, 132, 146, 153, 168, 174, 175, 194, 194, 198, 211, 212, 224, 226, 228, 236, 260, 261, 287, 296, 302, 330, 331, 333, 338, 344, 655, 660, 668, 676, 773, 774, 777, 786, 802, 803, 804, 806, 1116, 1117, 1122, 1130, 1347, 1379, 1386, 1413, 1531, 1539, 1555, 1568], "highest_longitudinal_frequency_at_gamma_cm-1": 1640, "frequencies_at_zone_boundary_cm-1": {"q = (1/2, 1/2, 1/2)": [39, 46, 60, 62, 70, 81, 85, 103, 108, 115, 126, 131, 134, 169, 172, 181, 188, 195, 208, 210, 216, 220, 229, 236, 244, 264, 274, 287, 292, 295, 325, 326, 328, 331, 351, 386, 658, 665, 670, 673, 768, 768, 776, 780, 801, 805, 805, 811, 1117, 1118, 1126, 1128, 1360, 1364, 1403, 1410, 1532, 1556, 1590, 1606], "q = (1/2, 1/2, 0)": [41, 44, 52, 58, 63, 87, 90, 92, 107, 113, 116, 128, 151, 169, 170, 182, 183, 197, 198, 213, 216, 227, 242, 247, 247, 250, 272, 274, 282, 303, 318, 323, 336, 338, 372, 372, 658, 667, 667, 673, 766, 769, 776, 782, 802, 805, 807, 808, 1117, 1123, 1125, 1126, 1371, 1383, 1395, 1404, 1540, 1546, 1564, 1631], "q = (0, 0, 1/2)": [47, 47, 50, 50, 79, 79, 91, 91, 114, 114, 119, 119, 130, 130, 171, 171, 182, 182, 200, 200, 221, 221, 232, 232, 244, 244, 260, 260, 301, 301, 312, 312, 334, 334, 347, 347, 658, 658, 672, 672, 770, 770, 786, 786, 802, 802, 807, 807, 1118, 1118, 1125, 1125, 1372, 1372, 1428, 1428, 1536, 1536, 1572, 1572], "q = (1, 0, 0)": [50, 53, 60, 61, 62, 78, 84, 95, 114, 126, 141, 143, 166, 169, 183, 184, 196, 200, 203, 204, 216, 233, 247, 254, 266, 278, 284, 295, 299, 304, 307, 315, 342, 358, 362, 372, 665, 668, 670, 670, 766, 767, 768, 770, 799, 804, 811, 812, 1119, 1124, 1124, 1126, 1363, 1366, 1392, 1414, 1513, 1520, 1606, 1658], "q = (1, 0, 1/2)": [52, 52, 58, 58, 82, 82, 99, 99, 124, 124, 146, 146, 152, 152, 186, 186, 194, 194, 209, 209, 220, 220, 239, 239, 269, 269, 288, 288, 298, 298, 320, 320, 339, 339, 384, 384, 665, 665, 670, 670, 764, 764, 771, 771, 802, 802, 812, 812, 1120, 1120, 1126, 1126, 1371, 1371, 1395, 1395, 1520, 1520, 1633, 1633]}, "dispersion_cm-1": {"(ζ, 0, 0)": {"ζ = 0": [0, 0, 0, 47, 57, 65, 68, 78, 100, 123, 130, 132, 148, 153, 168, 174, 177, 194, 194, 198, 212, 216, 224, 228, 230, 236, 260, 261, 296, 302, 330, 330, 331, 338, 344, 416, 655, 660, 669, 676, 773, 774, 777, 786, 803, 804, 804, 806, 1116, 1119, 1122, 1130, 1379, 1386, 1413, 1417, 1531, 1555, 1568, 1608], "ζ = 1/2*": [40, 51, 53, 58, 79, 82, 89, 105, 108, 110, 114, 130, 157, 162, 174, 179, 192, 193, 199, 209, 216, 222, 230, 240, 245, 262, 265, 281, 307, 310, 312, 319, 333, 336, 355, 397, 660, 661, 670, 676, 767, 772, 773, 777, 801, 804, 808, 808, 1118, 1120, 1124, 1127, 1372, 1377, 1402, 1415, 1526, 1530, 1591, 1632], "ζ = 1": [50, 53, 60, 61, 62, 78, 84, 95, 114, 126, 141, 143, 166, 169, 183, 184, 196, 200, 203, 204, 216, 233, 247, 254, 266, 278, 284, 295, 299, 304, 307, 315, 342, 358, 362, 372, 665, 668, 670, 670, 766, 767, 768, 770, 799, 804, 811, 812, 1119, 1124, 1124, 1126, 1363, 1366, 1392, 1414, 1513, 1520, 1606, 1658]}, "(0, ζ, 0)": {"ζ = 0": [0, 0, 0, 47, 57, 67, 67, 78, 100, 130, 132, 133, 146, 153, 173, 174, 175, 194, 194, 198, 211, 212, 224, 226, 230, 236, 260, 269, 287, 302, 305, 330, 333, 338, 344, 449, 657, 660, 669, 676, 773, 774, 777, 790, 802, 804, 806, 812, 1116, 1117, 1122, 1130, 1347, 1379, 1388, 1413, 1531, 1539, 1555, 1640], "ζ = 1/2*": [33, 46, 54, 58, 61, 75, 98, 107, 109, 121, 123, 144, 155, 166, 169, 184, 185, 188, 198, 198, 211, 230, 235, 241, 248, 257, 265, 284, 288, 298, 303, 327, 333, 340, 349, 419, 658, 664, 669, 674, 769, 771, 772, 780, 801, 805, 807, 812, 1117, 1120, 1124, 1128, 1355, 1368, 1404, 1405, 1526, 1540, 1568, 1649], "ζ = 1": [50, 53, 60, 61, 62, 78, 84, 95, 114, 126, 141, 143, 166, 169, 183, 184, 196, 200, 203, 204, 216, 233, 247, 254, 266, 278, 284, 295, 299, 304, 307, 315, 342, 358, 362, 372, 665, 668, 670, 670, 766, 767, 768, 770, 799, 804, 811, 812, 1119, 1124, 1124, 1126, 1363, 1366, 1392, 1414, 1513, 1520, 1606, 1658]}, "(0, 0, ζ)": {"ζ = 0": [0, 0, 0, 47, 57, 65, 69, 78, 100, 123, 130, 132, 149, 153, 168, 174, 176, 194, 194, 198, 212, 212, 224, 228, 236, 251, 260, 261, 296, 302, 302, 330, 331, 338, 344, 389, 655, 661, 669, 676, 774, 774, 777, 786, 803, 804, 805, 806, 1116, 1120, 1122, 1130, 1379, 1386, 1413, 1436, 1531, 1555, 1557, 1568], "ζ = 1/4*": [23, 37, 48, 56, 70, 74, 88, 94, 98, 114, 120, 124, 135, 140, 164, 176, 178, 191, 193, 207, 211, 220, 223, 231, 236, 247, 251, 277, 296, 301, 307, 327, 332, 337, 338, 371, 656, 660, 670, 675, 772, 772, 781, 787, 802, 803, 806, 806, 1116, 1120, 1122, 1129, 1374, 1380, 1418, 1436, 1531, 1547, 1563, 1573], "ζ = 1/2": [47, 47, 50, 50, 79, 79, 91, 91, 114, 114, 119, 119, 130, 130, 171, 171, 182, 182, 200, 200, 221, 221, 232, 232, 244, 244, 260, 260, 301, 301, 312, 312, 334, 334, 347, 347, 658, 658, 672, 672, 770, 770, 786, 786, 802, 802, 807, 807, 1118, 1118, 1125, 1125, 1372, 1372, 1428, 1428, 1536, 1536, 1572, 1572]}}, "density_of_states": {"bin_width_cm-1": 100, "percent_of_modes": [12, 18, 18, 11, 0, 0, 7, 7, 7, 0, 0, 7, 0, 5, 2, 5, 2]}, "mean_frequency_cm-1": 540, "mean_frequency_by_element_cm-1": {"Ag": 83, "Sc": 258, "C": 1002, "O": 509}, "debye_temperature_of_the_mean_frequency_K": 1036, "widest_gap_cm-1": 303, "branch_groups": [{"branches": 36, "range_cm-1": [0, 449], "kinetic_energy_percent": {"O": 60, "Ag": 17, "Sc": 16}}, {"branches": 4, "range_cm-1": [655, 677], "kinetic_energy_percent": {"O": 91}}, {"branches": 4, "range_cm-1": [764, 790], "kinetic_energy_percent": {"O": 87, "C": 12}}, {"branches": 4, "range_cm-1": [799, 813], "kinetic_energy_percent": {"C": 76, "O": 24}}, {"branches": 4, "range_cm-1": [1116, 1130], "kinetic_energy_percent": {"O": 97}}, {"branches": 4, "range_cm-1": [1347, 1473], "kinetic_energy_percent": {"C": 70, "O": 30}}, {"branches": 4, "range_cm-1": [1513, 1658], "kinetic_energy_percent": {"C": 71, "O": 29}}], "zero_point_energy_meV_per_atom": 100.4, "vibrational_free_energy_meV_per_atom": {"50 K": 100, "100 K": 98, "200 K": 87, "298 K": 70, "600 K": -12, "1000 K": -171}, "vibrational_entropy_J_per_K_mol_atoms": {"50 K": 2.2, "100 K": 6.3, "200 K": 13.7, "298 K": 19.5, "600 K": 32.4, "1000 K": 43.6}, "isochoric_heat_capacity_J_per_K_mol_atoms": {"50 K": 3.8, "100 K": 8.3, "200 K": 13.1, "298 K": 15.9, "600 K": 20.7, "1000 K": 23.0}, "isochoric_specific_heat_at_298_K_J_per_g_K": 0.583, "mean_on_site_force_constant_N_per_m": {"Ag": 69, "Sc": 214, "C": 888, "O": 406}, "rms_displacement_along_one_axis_at_298_K_Å": {"Ag": 0.14, "Sc": 0.082, "C": 0.091, "O": 0.119}, "rms_displacement_along_one_axis_at_0_K_Å": {"Ag": 0.05, "Sc": 0.043, "C": 0.052, "O": 0.065}, "rms_displacement_by_axis_at_298_K_Å": {"Ag": {"a": 0.139, "b": 0.151, "c": 0.156}, "Sc": {"a": 0.079, "b": 0.088, "c": 0.077}, "C": {"a": 0.088, "b": 0.096, "c": 0.089}, "O": {"a": 0.114, "b": 0.137, "c": 0.111}}}, "ground_state": {"method": "r²SCAN", "program": "dft", "energy_above_hull_meV_per_atom": 34, "magnetic_order": "none"}, "notes_on_the_results": {"notes": ["The zone's boundary is listed only where a wave doubles the cell. The softest mode there has 82% of its kinetic energy on Ag and 15% on O. Ag moves furthest.", "The remaining notes are on the crystal's structure and ground state.", "The crystal lies 34 meV per atom above another structure of this formula, one from our own calculations in space group R-3."]}, "run_times": {"this_property": ["r²SCAN single point, 33 runs (20 atoms, 4×4×4 k-mesh): 19 to 30 s each on 4 vCPUs (AMD EPYC), summing to 15 min.", "r²SCAN single point, 106 runs (40 atoms, 32 k-points): 11 to 23 s each on 16 vCPUs, summing to 28 min.", "r²SCAN DFPT permittivity and Born charges with their ground state (20 atoms, 45 k-points, further k-points of its own for the field's response): 12 s on 16 vCPUs (AMD EPYC).", "phonopy, phonon spectrum and thermal properties from given force constants (20 atoms): 6 s on 4 vCPUs (AMD EPYC).", "phonopy, phonon density of states from given force constants (20 atoms): 3 s on 4 vCPUs (AMD EPYC).", "phonopy, phonon dispersion from given force constants (20 atoms): 1 s on 4 vCPUs (AMD EPYC).", "Together these used 8.6 vCPU-hours."]}}